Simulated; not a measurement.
{"formula": "Cs4Pa3USe12", "space_group": "Im-3m", "property": "relaxed structure and formation energy", "method": {"name": "r²SCAN+rVV10", "program": "dft", "known_error": "On compounds of Pa to Cm in our tests, with or without rVV10, it missed over 50 measured formation enthalpies by 0.07 to 0.08 eV per atom and 147 volumes by 2.2% on average. Its competing phases and elements may have used any of our builds. Put on one zero, their energies agreed within 0.13 meV per atom in nine of ten, but about one magnetic run in fifty ended in another state."}, "notes": ["A learned potential took the relaxation's first steps, and DFT finished it. No distortion of lower symmetry was looked for, except any that an order of spins or orbitals brings, so the crystal may be unstable against one.", "The values with spin–orbit coupling rest on a further run, with no atom moved and the spins started along c. All the others leave it out. With Pa to Cm we haven't tested the coupling's effect on the formation energy against measurement, and it can differ much between functionals and between programs.", "The hull is built from a list of measured and predicted phases of these elements, in the same method. Most of those were relaxed by a learned potential and then loosely by DFT, which in a few left the potential's cell as it was.", "In our tests the cohesive energies of Th to Cm missed by up to 1 eV per atom.", "A label such as Se1 counts that element's sites, in the structure's order.", "The formation energy is relative to bcc Cs, tetragonal Pa, α-U and trigonal Se.", "Our list of phases has no other structure of this formula, so none was compared.", "Few compounds of Pa have been made, so a missing competing phase is likelier than usual.", "A partly filled 5f shell has several states in r²SCAN, and a calculation can end in one that is up to 0.1 eV per atom above the lowest, with another gap and another ranking of the magnetic orders.", "The moments on uranium are the spins alone, without the orbital moment, which opposes the spin and is usually as large or larger. The real moments on uranium, and their order, may be quite different, or they may vanish.", "Protactinium and uranium have no stable isotopes, so this crystal is radioactive.", "Whether the band gap is direct is left open, since the calculated cell, of 40 atoms, is nearly 8 copies of a smaller one, whose bands it folds together. r²SCAN puts the filled 5f levels of uranium too high and the empty ones too low, so the real gap may be much wider than r²SCAN's.", "With spin–orbit coupling a gap in r²SCAN+rVV10 is usually too narrow, so it needn't be nearer the real one than the gap without.", "r²SCAN+rVV10 can choose the wrong magnetic order, or give one to a crystal that really has none."], "caution": "Some of these results are doubtful; see the notes after them.", "values": {"formation_energy_eV_per_atom": -1.6, "energy_above_hull_meV_per_atom": 1, "cohesive_energy_eV_per_atom": 4.71, "band_gap_eV": 0.68, "density_g_per_cm3": 6.07, "volume_Å3_per_atom": 33.0, "magnetic_order": "antiferromagnetic", "kind_of_order_is_decided_in_this_method": true, "net_moment_μB_per_formula_unit": 0.0, "formation_energy_with_spin_orbit_eV_per_atom": -1.611, "band_gap_with_spin_orbit_eV": 0.47, "dimensions_of_bonding": 3, "is_polar": false, "nearest_neighbours_Å": {"U–Se": 2.73, "Pa–Se": 2.74, "Cs–Se": 3.88}, "neighbours": {"Cs": "12 Se at 3.88 Å [CsSe₁₂ cuboctahedron]", "Pa": "6 Se (4 at 2.74 and 2 at 2.75 Å) [PaSe₆ octahedron]", "U": "6 Se at 2.73 Å [USe₆ octahedron]", "Se1": "2 Pa at 2.74 Å (180° apart) and 4 Cs at 3.88 Å", "Se2": "1 U at 2.73 Å, 1 Pa at 2.75 Å and 4 Cs at 3.88 Å"}, "lowest_mixture_of_other_formulas": [{"formula": "CsPaSe3", "space_group": "Pm-3m", "share_of_atoms": 0.75, "formation_energy_eV_per_atom": -1.641, "structure_is_from": "OQMD"}, {"formula": "CsUSe3", "space_group": "Pm-3m", "share_of_atoms": 0.25, "formation_energy_eV_per_atom": -1.48, "structure_is_from": "Alexandria"}], "energy_above_that_mixture_meV_per_atom": 1}, "structure": {"cell": {"a": 10.969}, "sites": [["Cs", "8c", 0.25, 0.25, 0.25], ["Pa", "6b", 0, 0.5, 0.5], ["U", "2a", 0, 0, 0], ["Se", "12d", 0.25, 0, 0.5], ["Se", "12e", 0.2492, 0, 0]], "relaxed_in": "r²SCAN+rVV10", "before_relaxation": {"source": "a calculated one from the Alexandria database", "space_group": "Im-3m", "cell": {"a": 11.078}, "sites": [["Cs", "8c", 0.25, 0.25, 0.25], ["Pa", "6b", 0, 0.5, 0.5], ["U", "2a", 0, 0, 0], ["Se", "12d", 0.25, 0, 0.5], ["Se", "12e", 0.2495, 0, 0]]}}, "notes_on_the_results": {"notes": ["Through its 6 Se, Pa shares corners with 4 Pa (Pa–Se–Pa 180°) and 2 U. Through its 6 Se, U shares corners with 6 Pa. That count leaves out Cs.", "Spin–orbit coupling changes the gap by at most a third, and on average narrows the direct gaps by under a third of the least one, so the bands are taken not to be inverted by it. Its band edges weren't searched for again with spin–orbit coupling, so its gap with that may be too wide."]}, "run_times": {"relaxation_and_ground_state": ["The learned potential PET-OMat, first guess at the structure, which DFT may not use (20 atoms): 8 s on 4 vCPUs (AMD EPYC).", "r²SCAN+rVV10 single point, 4 runs (20 atoms): from 22 s (3×3×3 k-mesh, light settings) to 51 s (32 k-points, spin-polarised, light settings) on 4 vCPUs (Intel Xeon), summing to 2.5 min.", "r²SCAN+rVV10 single point, 4 runs (spin-polarised): from 11 s (40 atoms, 16 k-points, light settings) to 70 s (40 atoms, 32 k-points) on 16 vCPUs, summing to 2.0 min.", "r²SCAN+rVV10 relaxation (20 atoms, 3×3×3 k-mesh, spin-polarised, 4 steps): 1.8 min on 16 vCPUs (Intel Xeon).", "r²SCAN+rVV10 single point with band energies, 7 runs (40 atoms, spin-polarised): from 80 s (32 k-points, bands at 40 k-points) to 6.0 min (32 k-points, bands at 34 k-points) on 16 vCPUs, summing to 24 min.", "r²SCAN+rVV10+SOC single point with band energies (40 atoms, 16 k-points, bands at 9 k-points): 7.8 min on 16 vCPUs (Intel Xeon).", "Together these used 9.7 vCPU-hours."]}}